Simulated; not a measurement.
{"formula": "C15H12CoN6O3", "space_group": "P-1", "property": "electric field gradients and quadrupole couplings", "method": {"name": "r²SCAN+rVV10", "program": "dft", "known_error": "In our tests on 74 crystals, none a known magnet or with a U, 83 quadrupole couplings lay typically 10% from the measured ones, but small ones can be far off, and in four salts with nearly degenerate d orbitals Fe's Mössbauer splittings were mostly 1.6 to 3 times too large."}, "notes": ["The gradients are for atoms at rest. Vzz is the tensor's principal value of largest size. A coupling is the size of eQVzz/h, for the isotope's tabulated quadrupole moment Q (Stone, IAEA, INDC(NDS)-0833, 2021). A site's number counts its element's sites in the structure's order.", "The gradients are those of the magnetic state, whose order, uneven filling of the orbitals or slight distortion can give a site a gradient or an asymmetry that the structure's symmetry forbids. Where it makes a site's atoms differ, the largest is given. An NQR line leaves out the hyperfine field of that order, which would split it.", "Our tests had no ²H, and no ¹⁴N in a molecule. Where water or a CH₃, NH₃ or NH₄ group turns, a measured coupling is an average, and can be far smaller.", "The remaining notes are on the crystal's structure and ground state.", "Without a U, the gap in r²SCAN+rVV10 of a compound with moments on an open d shell can be several times too narrow.", "r²SCAN+rVV10 can choose the wrong magnetic order, or give one to a crystal that really has none."], "caution": "Some of these results are doubtful; see the notes after them.", "structure": {"cell": {"a": 7.628, "b": 8.645, "c": 12.262, "alpha": 88.54, "beta": 82.25, "gamma": 87.67}, "sites": [["Co", "1a", 0, 0, 0], ["Co", "1g", 0, 0.5, 0.5], ["C", "2i", 0.032, 0.3635, 0.2635], ["C", "2i", 0.0842, 0.1523, 0.5755], ["C", "2i", 0.1271, 0.0175, 0.7423], ["C", "2i", 0.1628, 0.6967, 0.1024], ["C", "2i", 0.1549, 0.023, 0.6271], ["C", "2i", 0.2728, 0.9142, 0.5706], ["C", "2i", 0.3096, 0.2283, 0.9752], ["C", "2i", 0.3517, 0.9517, 0.2892], ["C", "2i", 0.3685, 0.8526, 0.4768], ["C", "2i", 0.3846, 0.4099, 0.3993], ["C", "2i", 0.3914, 0.7914, 0.5793], ["C", "2i", 0.4213, 0.8482, 0.3631], ["C", "2i", 0.4251, 0.6859, 0.7599], ["C", "2i", 0.4461, 0.2602, 0.6777], ["C", "2i", 0.4769, 0.6878, 0.646], ["O", "2i", 0.0668, 0.5445, 0.6529], ["O", "2i", 0.189, 0.8275, 0.0293], ["O", "2i", 0.1668, 0.1614, 0.0465], ["N", "2i", 0.0262, 0.2636, 0.5364], ["N", "2i", 0.1049, 0.0152, 0.8379], ["N", "2i", 0.266, 0.4877, 0.4386], ["N", "2i", 0.2962, 0.0375, 0.2267], ["N", "2i", 0.3334, 0.3492, 0.7088], ["N", "2i", 0.3758, 0.6875, 0.8536], ["H", "2i", 0.0762, 0.2567, 0.3022], ["H", "2i", 0.0678, 0.6193, 0.0754], ["H", "2i", 0.0509, 0.664, 0.7986], ["H", "2i", 0.155, 0.4749, 0.6826], ["H", "2i", 0.1484, 0.4233, 0.2242], ["H", "2i", 0.2129, 0.1195, 0.1133], ["H", "2i", 0.1129, 0.7384, 0.1842], ["H", "2i", 0.2891, 0.6332, 0.1053], ["H", "2i", 0.2598, 0.7884, 0.9615], ["H", "2i", 0.2546, 0.2859, 0.907], ["H", "2i", 0.3734, 0.312, 0.0204], ["H", "2i", 0.4075, 0.139, 0.9429]], "relaxed_in": "r²SCAN+rVV10", "starting_structure": "a measured one from the Crystallography Open Database"}, "values": {"sites": {"Co1": {"Vzz_1e21_V_per_m2": -18.3, "asymmetry": 0.28, "Vzz_axis": "at 12° to its shortest bond (to N)", "isotope": "59Co", "quadrupole_coupling_size_MHz": 185, "highest_NQR_line_MHz": 39.4}, "Co2": {"Vzz_1e21_V_per_m2": 11.4, "asymmetry": 0.67, "Vzz_axis": "at 44° to its shortest bond (to O)", "isotope": "59Co", "quadrupole_coupling_size_MHz": 116, "highest_NQR_line_MHz": 23.7}, "C1": {"Vzz_1e21_V_per_m2": 4.51, "asymmetry": 0.11}, "C2": {"Vzz_1e21_V_per_m2": -3.47, "asymmetry": 0.09}, "C3": {"Vzz_1e21_V_per_m2": -3.48, "asymmetry": 0.11}, "C4": {"Vzz_1e21_V_per_m2": 4.27, "asymmetry": 0.08}, "C5": {"Vzz_1e21_V_per_m2": -3.74, "asymmetry": 0.26}, "C6": {"Vzz_1e21_V_per_m2": -2.73, "asymmetry": 0.9}, "C7": {"Vzz_1e21_V_per_m2": 4.54, "asymmetry": 0.11}, "C8": {"Vzz_1e21_V_per_m2": -3.52, "asymmetry": 0.09}, "C9": {"Vzz_1e21_V_per_m2": 2.67, "asymmetry": 0.98}, "C10": {"Vzz_1e21_V_per_m2": -3.63, "asymmetry": 0.04}, "C11": {"Vzz_1e21_V_per_m2": -2.94, "asymmetry": 0.98}, "C12": {"Vzz_1e21_V_per_m2": -3.72, "asymmetry": 0.23}, "C13": {"Vzz_1e21_V_per_m2": -3.63, "asymmetry": 0.12}, "C14": {"Vzz_1e21_V_per_m2": -3.55, "asymmetry": 0.09}, "C15": {"Vzz_1e21_V_per_m2": -3.62, "asymmetry": 0.23}, "O1": {"Vzz_1e21_V_per_m2": -16.7, "asymmetry": 0.8, "isotope": "17O", "quadrupole_coupling_size_MHz": 10.3, "highest_NQR_line_MHz": 2.83}, "O2": {"Vzz_1e21_V_per_m2": -16.2, "asymmetry": 0.82, "isotope": "17O", "quadrupole_coupling_size_MHz": 10.0, "highest_NQR_line_MHz": 2.74}, "O3": {"Vzz_1e21_V_per_m2": -15.2, "asymmetry": 0.88, "isotope": "17O", "quadrupole_coupling_size_MHz": 9.44, "highest_NQR_line_MHz": 2.54}, "N1": {"Vzz_1e21_V_per_m2": 5.39, "asymmetry": 0.87, "isotope": "14N", "quadrupole_coupling_size_MHz": 2.66, "highest_NQR_line_MHz": 2.57}, "N2": {"Vzz_1e21_V_per_m2": 5.02, "asymmetry": 0.84, "isotope": "14N", "quadrupole_coupling_size_MHz": 2.48, "highest_NQR_line_MHz": 2.38}, "N3": {"Vzz_1e21_V_per_m2": 5.3, "asymmetry": 0.88, "isotope": "14N", "quadrupole_coupling_size_MHz": 2.62, "highest_NQR_line_MHz": 2.55}, "N4": {"Vzz_1e21_V_per_m2": -6.01, "asymmetry": 0.92, "isotope": "14N", "quadrupole_coupling_size_MHz": 2.97, "highest_NQR_line_MHz": 2.91}, "N5": {"Vzz_1e21_V_per_m2": -5.96, "asymmetry": 0.89, "isotope": "14N", "quadrupole_coupling_size_MHz": 2.94, "highest_NQR_line_MHz": 2.87}, "N6": {"Vzz_1e21_V_per_m2": -6.01, "asymmetry": 0.86, "isotope": "14N", "quadrupole_coupling_size_MHz": 2.97, "highest_NQR_line_MHz": 2.87}, "H1": {"Vzz_1e21_V_per_m2": 2.74, "asymmetry": 0.08, "isotope": "2H", "quadrupole_coupling_size_MHz": 0.189, "highest_NQR_line_MHz": 0.146}, "H2": {"Vzz_1e21_V_per_m2": 2.71, "asymmetry": 0.08, "isotope": "2H", "quadrupole_coupling_size_MHz": 0.187, "highest_NQR_line_MHz": 0.144}, "H3": {"Vzz_1e21_V_per_m2": 2.72, "asymmetry": 0.08, "isotope": "2H", "quadrupole_coupling_size_MHz": 0.188, "highest_NQR_line_MHz": 0.145}, "H4": {"Vzz_1e21_V_per_m2": 3.16, "asymmetry": 0.18, "isotope": "2H", "quadrupole_coupling_size_MHz": 0.218, "highest_NQR_line_MHz": 0.174}, "H5": {"Vzz_1e21_V_per_m2": 2.73, "asymmetry": 0.08, "isotope": "2H", "quadrupole_coupling_size_MHz": 0.189, "highest_NQR_line_MHz": 0.145}, "H6": {"Vzz_1e21_V_per_m2": 2.97, "asymmetry": 0.17, "isotope": "2H", "quadrupole_coupling_size_MHz": 0.206, "highest_NQR_line_MHz": 0.163}, "H7": {"Vzz_1e21_V_per_m2": 2.79, "asymmetry": 0.08, "isotope": "2H", "quadrupole_coupling_size_MHz": 0.193, "highest_NQR_line_MHz": 0.149}, "H8": {"Vzz_1e21_V_per_m2": 2.71, "asymmetry": 0.09, "isotope": "2H", "quadrupole_coupling_size_MHz": 0.188, "highest_NQR_line_MHz": 0.145}, "H9": {"Vzz_1e21_V_per_m2": 3.08, "asymmetry": 0.17, "isotope": "2H", "quadrupole_coupling_size_MHz": 0.213, "highest_NQR_line_MHz": 0.169}, "H10": {"Vzz_1e21_V_per_m2": 2.77, "asymmetry": 0.09, "isotope": "2H", "quadrupole_coupling_size_MHz": 0.191, "highest_NQR_line_MHz": 0.148}, "H11": {"Vzz_1e21_V_per_m2": 2.72, "asymmetry": 0.1, "isotope": "2H", "quadrupole_coupling_size_MHz": 0.188, "highest_NQR_line_MHz": 0.146}, "H12": {"Vzz_1e21_V_per_m2": 2.68, "asymmetry": 0.09, "isotope": "2H", "quadrupole_coupling_size_MHz": 0.185, "highest_NQR_line_MHz": 0.143}}}, "ground_state": {"method": "r²SCAN+rVV10", "program": "dft", "energy_above_hull_meV_per_atom": 384, "magnetic_order": "ferromagnetic", "kind_of_order_is_decided_in_this_method": false}, "notes_on_the_results": {"notes": ["By Löwdin's projections, Co1's d orbitals hold 7.24 electrons, and dxy + dx²−y² − (dxz + dyz)/2 − dz² is −0.61, with z along the axis of Vzz; Co2's d orbitals hold 7.23 electrons, and dxy + dx²−y² − (dxz + dyz)/2 − dz² is +0.44, with z along the axis of Vzz. These counts move charge from anions to cations, so they compare only between sites with like neighbours, and to about 0.03 electron. A positive imbalance makes Vzz more positive, but uneven p orbitals, which aren't counted, often outweigh it.", "Where the asymmetry is near 1, Vzz's sign and axis say little.", "The remaining notes are on the crystal's structure and ground state.", "Its volume ends 6% smaller than in the measured structure from which it began. The calculation leaves out thermal and zero-point expansion.", "The magnetic order is undecided, since the lowest states are too close to rank with confidence. The spins lie 7.4 Å or more apart and hardly couple, so they would be paramagnetic at all but the lowest temperatures."]}, "run_times": {"this_property": ["r²SCAN+rVV10 single point with electric field gradients (74 atoms, 64 k-points, spin-polarised): 4.3 min on 16 vCPUs (AMD EPYC).", "r²SCAN+rVV10 single point (74 atoms, 64 k-points, spin-polarised): 4.9 min on 16 vCPUs (AMD EPYC).", "Together these used 2.4 vCPU-hours."]}}